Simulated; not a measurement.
{"formula": "KTl2PuF6", "space_group": "C2/m", "property": "refractive index and optical absorption", "method": {"name": "r²SCAN by independent particles, moved to HSE06's gap, without excitons, local fields, phonons or spin–orbit coupling", "program": "dft", "known_error": "In our test on PbTe, whose gap spin–orbit coupling nearly closes, this method falsely made it a solar cell of 28% efficiency."}, "notes": ["Spin–orbit coupling, which is left out, splits a partly filled f shell, and may change the gap and this spectrum markedly.", "The onsets share the error of HSE06's gap. We have no test on such magnets, and in our tests on four magnetic dioxides of actinides HSE06 missed the measured gap by 0.3 eV on average.", "Coordinates of k are in the reciprocal axes of the conventional cell.", "The remaining notes are on the crystal's structure and ground state.", "A partly filled 5f shell has several states in r²SCAN, and a calculation can end in one that is up to 0.1 eV per atom above the lowest, with another gap and another ranking of the magnetic orders.", "r²SCAN puts the filled 5f levels of plutonium too high and the empty ones too low, so the real gap may be much wider than r²SCAN's, as it was by 1.5 to 2 eV in our tests of three dioxides.", "With spin–orbit coupling a gap in r²SCAN is usually too narrow, so it needn't be nearer the real one than the gap without.", "r²SCAN can choose the wrong magnetic order, or give one to a crystal that really has none."], "caution": "Some of these results are doubtful; see the notes after them.", "structure": {"cell": {"a": 11.65, "b": 6.422, "c": 6.81, "beta": 126.35}, "sites": [["K", "2a", 0, 0, 0], ["Tl", "4i", 0.2548, 0, 0.7237], ["Pu", "2d", 0, 0.5, 0.5], ["F", "4i", 0.2699, 0, 0.1701], ["F", "8j", 0.0785, 0.2639, 0.3487]], "relaxed_in": "r²SCAN", "starting_structure": "a calculated one from the Alexandria database"}, "values": {"refractive_index_at_long_wavelengths": 1.65, "electronic_permittivity": 2.72, "refractive_index_at_589_nm": 1.69, "refractive_index_at_589_nm_by_polarisation": {"along b": 1.67, "nearly perpendicular to the ab plane": 1.68, "at 9° from a": 1.71}, "birefringence_at_long_wavelengths": 0.018, "birefringence_at_589_nm": 0.036, "abbe_number": null, "onset_of_direct_absorption_at_1_per_μm_eV": 3.03, "onset_above_band_gap_eV": 0.92, "onset_of_direct_absorption_at_10_per_μm_eV": 6.78, "direct_absorption_at_589_nm_per_μm": 0, "efficiency_of_an_ideal_solar_cell_0.5_μm_thick_by_direct_absorption_percent": 7.4}, "ground_state": {"method": "r²SCAN", "program": "dft", "energy_above_hull_meV_per_atom": 72, "magnetic_order": "ferromagnetic", "kind_of_order_is_decided_in_this_method": false}, "notes_on_the_results": {"notes": ["Spin–orbit coupling takes much of r²SCAN's gap, so this spectrum, which lacks it, may be far from the real one.", "Every transition is moved up by 1.82 eV, which makes the least direct gap 2.16 eV, as in HSE06. The band gap in HSE06 is 2.11 eV, and without phonons nothing is absorbed between the two.", "The transition across r²SCAN's least direct gap, at the zone-boundary point k = (1, 0, 0), is weak: its Kane energy 2|p|²/m is 0.02 eV, as a mean over polarisations. No transition at that point up to 3.0 eV higher has a mean Kane energy of 1 eV.", "Direct absorption that is under 1 per μm, but can still matter in a thick piece, begins at the least direct gap of 2.16 eV.", "Some polarisation reaches 1 per μm at 2.20 eV, and each has done so by 3.02 eV. But they don't all reach it at once until 3.53 eV.", "Up to 9 eV, the mean ε₂, smoothed by 0.1 eV, has peaks of 0.23 at 4.5 eV and 3.2 at 8.6 eV.", "The mean index rises by 0.0155 from 656 to 486 nm, for an Abbe number of 44.3, which doesn't count, since the crystal absorbs at or near those wavelengths.", "Sunlight (AM1.5G) offers 12.3 mA/cm² above the band gap of 2.11 eV, of which a film 500 nm thick on a mirror, with no reflection at its front, absorbs 4.5 by direct transitions. With only the radiative loss of a perfect absorber with that gap, a film's efficiency would be 7.4%. That is as uncertain as the absorption near the edge.", "The shift exceeds the gap that it corrects, so the strength of the absorption near the edge is uncertain. Where that absorption is strong, the index is uncertain too, even at long wavelengths. In a magnet one shift for all transitions is crude, and those within an ion's own shell, which colour many such crystals, are missing. With Tl and Pu, spin–orbit coupling could lower the edge by anything from almost nothing to about 1.2 eV, and no value from this spectrum is corrected for that. If p, d or f levels of Tl and Pu form a band edge, spin–orbit coupling mixes them, which can brighten a weak or forbidden transition, though not one that parity forbids, and can shrink the spread between polarisations. r²SCAN misplaces the f levels of Pu, so the transitions from or to them are unreliable.", "The remaining notes are on the crystal's structure and ground state.", "The ground state's moments on plutonium are the spins alone, without the orbital moments that spin–orbit coupling brings. The real moments on plutonium, and their order, may be quite different, or they may vanish.", "The magnetic order is undecided, since the lowest states are too close to rank with confidence.", "The gap depends on the order: in r²SCAN and on the same k-points, another state, with opposed spins and no net moment, has a gap that is 0.06 eV wider."]}, "run_times": {"this_property": ["HSE06 single point with band energies, 2 runs (10 atoms, 36 k-points, bands at 3 k-points, spin-polarised): 1.9 to 2.4 min each on 16 vCPUs.", "PBEsol+U single point, 2 runs (10 atoms, 16 k-points, spin-polarised): 14 to 28 s each on 4 vCPUs (Intel Xeon).", "PBEsol+U search for the lowest filling of the orbitals (10 atoms, 16 k-points, spin-polarised, light settings): 50 s on 4 vCPUs (Intel Xeon).", "r²SCAN single point with independent-particle optics, 2 runs (10 atoms, 192 k-points, spin-polarised): 83 s (1 k-point for the optics, 25 empty bands) and 2.1 min (52 empty bands, k·p interpolation between the k-points) on 16 vCPUs.", "Together these used 2.2 vCPU-hours."]}}